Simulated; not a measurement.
{"material": "amorphous SiO₂/largely crystalline HfO₂ with an oxide layer of 75% Sc and 25% Sm", "family": "dipole layers between amorphous silica and largely crystalline hafnia", "design": {"dopant": "Sm", "codopant": "Sc", "share": 75}, "added_cations_1e14_per_cm2": {"Sc": 5.44, "Sm": 1.81}, "method": "Learned potentials made this structure. NEP89 quenched the two films, and PET-MAD relaxed them, and then, with every mass set to 25 u, melted the middle of the stack at 5000 K, held it at 3200 K for 4.5 ps, cooled it to 1400 K in 9 ps and then to 100 K, and relaxed it. r²SCAN in our DFT code at 500 eV (PAW, Γ point, dipole correction) then relaxed it for up to 12 steps, towards 0.12 eV/Å. Atoms tagged 0 stayed where the potentials put them, and those tagged 2 moved as one body. The undoped stacks' and crystalline oxides' values were calculated beforehand in our DFT code, with the same PAW files. A threshold shift is the vacuum step of a blank, which is the same stack with a layer of HfO₂, less this stack's. The learned potential is poor for open 4f shells, so it melted Y in place of Sm, and only the DFT relaxation tells the two apart. There Sm is trivalent, with its 4f electrons held in the core, so their levels are left out of the gap.", "check_against_measurements": "This method missed its check: for six elements, differences between mean shifts were 0.32 V off, where 0.25 was allowed and predicting no change gives 0.44. That supports a large change's direction, and not its size. The other quantities are unchecked. Measured with Sc alone, in other stacks: −0.05 V for a whole film of its oxide, with fixed charge taken out (Adachi et al., ECS Transactions 11(4), 157, 2007). No measured shift was compared for Sm.", "limits": "There is no silicon channel, gate metal or fixed charge, and the layer was put at the interface by hand. The potentials have no explicit long-range electrostatics. PET-MAD's energies favour large dipoles more than r²SCAN's do, so it probably exaggerates differences between layers. The slab's free faces can set its gap. The melt's height is fixed by an assumed volume for each oxide, which the added thickness mostly repeats.", "note": "This is one small glass. Its step scatters from glass to glass by 0.6 to 1.2 V, depending on the layer, so only the mean of many is a prediction. A state's shares are as our DFT code divides it among the atoms, and another division would give other shares.", "caution": "Some of these results are doubtful; see the notes after them.", "zero_of_the_shifts": "The blank only adds HfO₂ to HfO₂, which should shift nothing, yet its vacuum step lies 0.26 ± 0.05 V from that of the stack with no layer, for an unknown cause. So the zero of these shifts is unsure by about that much, and those from the blank were mostly more negative than the measured ones. This layer's mean shift is negative from the blank and positive from the stack with no layer, so the calculation doesn't show which way it moves a threshold.", "threshold_shift_of_all_cells_V": {"mean": -0.193, "standard_error": 0.064, "cells": 128, "mean_from_the_stack_with_no_layer": 0.072}, "r2SCAN": {"vacuum_step_hafnia_less_silica_eV": -1.235, "slab_gap_eV": 4.08, "highest_filled_state_shares": {"O": 0.96, "Si": 0.0, "Hf": 0.04, "Sc": 0.0, "Sm": 0.0}, "lowest_empty_state_shares": {"O": 0.48, "Si": 0.0, "Hf": 0.51, "Sc": 0.01, "Sm": 0.0}, "threshold_shift_V": -0.041, "largest_force_left_eV_per_angstrom": 0.048, "dopants": {"Sc": {"effective_coordination_number": 4.39, "oxygen_bond_angstrom": 2.048, "share_of_its_oxygens_on_Si": 0.68, "share_of_its_oxygens_on_Hf": 0.36}, "Sm": {"effective_coordination_number": 5.75, "oxygen_bond_angstrom": 2.319, "share_of_its_oxygens_on_Si": 0.58, "share_of_its_oxygens_on_Hf": 0.5}}, "Si_O_Si_bridges": 37, "oxygens_on_one_Si": 22, "O_O_bonds": 0}, "structure_from_the_learned_potentials": {"cell_angstrom": [10.5, 10.5, 29.0], "elements": "O O O O O O Si O Si Si Si O O O O O Si Si Si O O O O O O Si Si Si O O O Si O O O O Si O O O O Si O O O O Si Si O O Si Si O O Si O O O O O Si Si Si Si O O O Si O O O Si O O Hf O O Hf Hf Hf O O O Hf O O O O Hf O O O Hf O O Hf O O O O Hf O Hf O O Hf O O O O O O Hf Hf Hf O Hf Hf O O O Hf Hf O Hf O O O Hf O Hf O O O O O O O O Hf Hf O O Hf Sc O Sc Sc Sc O O O O O O Sc Sm O Sc O O O Sm O", "tags": "01000110010010111010110110011101111010000110111101110000110000011010101022221112112112212212212122211122122221112211111112221112121121212122221111111111111111111111", "positions_angstrom": [[2.609, 7.785, 8.266], [5.478, 8.395, 15.135], [5.663, 5.964, 8.483], [4.306, 8.141, 6.318], [8.296, 1.01, 6.154], [5.009, 6.447, 16.898], [8.113, 10.14, 11.156], [8.242, 5.737, 7.478], [5.286, 4.387, 8.417], [0.918, 5.956, 11.163], [10.488, 8.053, 6.432], [6.395, 3.799, 7.407], [5.959, 2.976, 12.574], [2.153, 3.563, 5.698], [5.494, 3.803, 9.931], [1.28, 9.858, 9.435], [5.784, 4.22, 11.472], [8.825, 5.439, 5.992], [1.282, 8.251, 9.076], [3.838, 4.085, 7.755], [4.927, 0.738, 10.42], [4.685, 5.212, 12.063], [0.274, 1.742, 5.988], [7.372, 4.81, 11.648], [2.543, 2.654, 15.3], [6.728, 1.001, 6.485], [0.624, 3.317, 6.232], [1.733, 1.929, 13.998], [7.874, 6.542, 9.767], [5.379, 8.276, 12.349], [6.477, 1.127, 8.113], [5.842, 0.158, 9.26], [1.929, 5.937, 12.429], [7.141, 9.866, 9.885], [1.311, 3.204, 13.148], [6.797, 8.0, 7.502], [0.28, 3.613, 9.383], [1.538, 8.068, 5.914], [9.853, 0.628, 8.182], [2.889, 5.972, 6.242], [6.051, 10.086, 6.061], [9.988, 8.086, 15.683], [0.603, 2.076, 9.871], [4.785, 4.361, 5.338], [7.864, 2.225, 14.193], [1.214, 4.69, 10.169], [6.807, 1.648, 13.132], [0.13, 0.534, 9.576], [9.567, 6.902, 5.694], [9.233, 4.103, 9.747], [6.065, 3.096, 16.776], [8.581, 5.34, 10.621], [9.976, 4.324, 5.662], [4.895, 9.647, 8.382], [7.15, 6.618, 8.295], [6.222, 2.207, 5.501], [3.656, 6.442, 14.686], [1.21, 7.376, 10.424], [7.487, 4.775, 5.229], [0.604, 3.731, 7.786], [3.409, 4.463, 6.221], [5.507, 8.925, 7.064], [6.265, 3.812, 5.787], [5.156, 6.772, 15.338], [5.782, 0.56, 13.845], [0.049, 7.833, 8.084], [10.238, 6.862, 16.753], [2.859, 7.511, 6.682], [9.812, 5.902, 11.528], [9.984, 9.557, 6.083], [7.508, 0.986, 11.863], [9.77, 0.587, 6.575], [8.864, 3.628, 21.757], [1.871, 8.879, 21.764], [7.115, 10.292, 22.243], [3.615, 1.233, 23.771], [0.461, 10.417, 20.166], [5.494, 10.27, 15.871], [1.652, 1.558, 19.874], [5.366, 2.38, 23.345], [6.996, 5.336, 20.122], [3.344, 10.384, 15.877], [3.62, 8.924, 23.722], [0.34, 9.508, 18.42], [3.57, 10.426, 20.151], [1.868, 6.157, 21.955], [7.117, 6.483, 23.767], [5.808, 3.886, 15.426], [7.116, 5.042, 22.241], [1.867, 3.629, 21.76], [5.515, 4.037, 18.042], [5.37, 3.626, 21.758], [3.616, 10.292, 22.246], [6.886, 7.507, 18.804], [8.866, 8.877, 21.761], [5.45, 6.059, 18.838], [0.118, 6.483, 23.769], [5.365, 0.905, 21.957], [7.117, 1.234, 23.767], [6.848, 10.041, 20.021], [10.051, 4.752, 16.546], [2.838, 8.781, 12.871], [8.866, 2.38, 23.342], [3.618, 3.675, 23.716], [9.23, 8.352, 18.925], [1.869, 7.628, 23.347], [1.867, 0.907, 21.956], [0.116, 1.235, 23.769], [3.618, 6.481, 23.767], [1.545, 0.702, 17.966], [7.417, 10.307, 16.292], [3.932, 4.932, 20.052], [0.117, 10.294, 22.245], [3.617, 5.042, 22.241], [8.712, 6.416, 19.584], [8.146, 8.945, 12.195], [5.11, 3.058, 19.786], [3.015, 1.584, 16.909], [3.396, 2.301, 18.905], [1.025, 8.127, 15.058], [6.936, 2.41, 19.656], [5.367, 7.629, 23.343], [1.867, 2.38, 23.345], [0.116, 8.925, 23.72], [4.981, 9.19, 19.68], [1.699, 8.043, 18.324], [5.081, 1.74, 16.749], [8.866, 0.904, 21.954], [2.076, 6.45, 19.551], [5.365, 8.877, 21.758], [7.659, 9.56, 18.273], [8.996, 0.621, 18.334], [5.367, 6.154, 21.952], [1.232, 5.171, 15.412], [7.114, 8.926, 23.717], [6.328, 6.229, 14.331], [7.117, 3.676, 23.719], [4.068, 7.399, 19.502], [0.114, 3.676, 23.716], [0.116, 5.044, 22.242], [8.867, 7.629, 23.346], [8.868, 6.156, 21.955], [0.166, 6.029, 20.13], [8.792, 2.649, 18.813], [1.946, 6.739, 16.423], [0.097, 2.645, 19.731], [2.35, 4.652, 13.943], [7.237, 4.348, 14.167], [2.004, 9.731, 14.347], [9.623, 0.03, 10.715], [2.748, 0.907, 13.255], [8.715, 7.977, 14.762], [2.021, 5.448, 17.934], [8.818, 4.758, 15.12], [0.628, 0.89, 14.625], [3.859, 7.057, 12.603], [4.35, 10.259, 12.192], [9.973, 9.512, 16.529], [7.094, 8.068, 13.552], [5.487, 9.61, 17.797], [8.935, 4.857, 18.338], [7.572, 2.618, 17.031], [9.143, 1.204, 15.886], [10.125, 2.815, 17.013]]}, "structure_after_r2SCAN": {"cell_angstrom": [10.5, 10.5, 29.0], "elements": "O O O O O O Si O Si Si Si O O O O O Si Si Si O O O O O O Si Si Si O O O Si O O O O Si O O O O Si O O O O Si Si O O Si Si O O Si O O O O O Si Si Si Si O O O Si O O O Si O O Hf O O Hf Hf Hf O O O Hf O O O O Hf O O O Hf O O Hf O O O O Hf O Hf O O Hf O O O O O O Hf Hf Hf O Hf Hf O O O Hf Hf O Hf O O O Hf O Hf O O O O O O O O Hf Hf O O Hf Sc O Sc Sc Sc O O O O O O Sc Sm O Sc O O O Sm O", "tags": "01000110010010111010110110011101111010000110111101110000110000011010101022221112112112212212212122211122122221112211111112221112121121212122221111111111111111111111", "positions_angstrom": [[2.609, 7.785, 8.266], [5.394, 8.509, 15.099], [5.663, 5.964, 8.483], [4.306, 8.141, 6.318], [8.296, 1.01, 6.154], [4.949, 6.577, 16.875], [8.085, 10.193, 11.151], [8.242, 5.737, 7.478], [5.286, 4.387, 8.417], [0.899, 5.971, 11.157], [10.488, 8.053, 6.432], [6.395, 3.799, 7.407], [5.851, 2.988, 12.526], [2.153, 3.563, 5.698], [5.478, 3.813, 9.925], [1.269, 9.865, 9.438], [5.746, 4.252, 11.459], [8.825, 5.439, 5.992], [1.277, 8.26, 9.071], [3.838, 4.085, 7.755], [4.868, 0.876, 10.301], [4.68, 5.273, 12.049], [0.274, 1.742, 5.988], [7.353, 4.802, 11.643], [2.486, 2.758, 15.22], [6.728, 1.001, 6.485], [0.624, 3.317, 6.232], [1.684, 2.031, 13.912], [7.867, 6.533, 9.77], [5.355, 8.3, 12.321], [6.477, 1.127, 8.113], [5.813, 0.188, 9.241], [1.911, 5.98, 12.414], [7.078, 9.889, 9.915], [1.268, 3.313, 13.074], [6.797, 8.0, 7.502], [0.277, 3.621, 9.382], [1.538, 8.068, 5.914], [9.853, 0.628, 8.182], [2.889, 5.972, 6.242], [6.051, 10.086, 6.061], [9.939, 8.211, 15.636], [0.608, 2.087, 9.872], [4.785, 4.361, 5.338], [7.827, 2.38, 14.109], [1.202, 4.715, 10.155], [6.774, 1.736, 13.096], [0.124, 0.55, 9.576], [9.567, 6.902, 5.694], [9.224, 4.095, 9.748], [5.974, 3.223, 16.733], [8.571, 5.328, 10.624], [9.976, 4.324, 5.662], [4.895, 9.647, 8.382], [7.15, 6.618, 8.295], [6.222, 2.207, 5.501], [3.606, 6.537, 14.655], [1.193, 7.394, 10.42], [7.487, 4.775, 5.229], [0.604, 3.731, 7.786], [3.409, 4.463, 6.221], [5.507, 8.925, 7.064], [6.265, 3.812, 5.787], [5.093, 6.888, 15.314], [5.796, 0.635, 13.843], [0.049, 7.833, 8.084], [10.182, 6.993, 16.707], [2.859, 7.511, 6.682], [9.796, 5.908, 11.525], [9.984, 9.557, 6.083], [7.465, 1.045, 11.835], [9.77, 0.587, 6.575], [8.761, 3.75, 21.7], [1.768, 9.001, 21.707], [7.012, 10.415, 22.185], [3.512, 1.355, 23.714], [0.366, 10.534, 20.111], [5.411, 10.38, 15.851], [1.559, 1.671, 19.816], [5.263, 2.502, 23.288], [6.902, 5.464, 20.07], [3.259, 10.499, 15.816], [3.517, 9.046, 23.665], [0.252, 9.632, 18.364], [3.479, 10.55, 20.1], [1.765, 6.279, 21.897], [7.014, 6.606, 23.709], [5.734, 3.992, 15.366], [7.013, 5.165, 22.184], [1.764, 3.751, 21.703], [5.415, 4.162, 17.993], [5.267, 3.748, 21.701], [3.513, 10.414, 22.189], [6.734, 7.684, 18.836], [8.763, 8.999, 21.703], [5.35, 6.186, 18.819], [0.015, 6.606, 23.712], [5.262, 1.028, 21.9], [7.014, 1.356, 23.71], [6.734, 10.2, 19.991], [9.987, 4.897, 16.531], [2.8, 8.843, 12.821], [8.763, 2.503, 23.285], [3.515, 3.797, 23.659], [9.122, 8.472, 18.831], [1.766, 7.75, 23.289], [1.764, 1.029, 21.899], [0.013, 1.357, 23.712], [3.516, 6.604, 23.71], [1.443, 0.821, 17.895], [7.328, 10.398, 16.277], [3.836, 5.047, 19.997], [0.014, 10.416, 22.188], [3.514, 5.165, 22.183], [8.615, 6.564, 19.552], [8.123, 9.011, 12.197], [5.009, 3.173, 19.728], [2.923, 1.689, 16.848], [3.296, 2.415, 18.836], [0.967, 8.222, 14.991], [6.838, 2.551, 19.602], [5.264, 7.751, 23.285], [1.764, 2.502, 23.287], [0.013, 9.047, 23.663], [4.885, 9.299, 19.636], [1.607, 8.162, 18.279], [4.995, 1.867, 16.699], [8.764, 1.026, 21.897], [1.976, 6.574, 19.504], [5.262, 9.0, 21.7], [7.553, 9.707, 18.259], [8.908, 0.75, 18.302], [5.264, 6.277, 21.895], [1.178, 5.274, 15.389], [7.011, 9.048, 23.66], [6.276, 6.341, 14.33], [7.014, 3.799, 23.661], [3.951, 7.52, 19.466], [0.011, 3.798, 23.658], [0.014, 5.166, 22.185], [8.764, 7.751, 23.288], [8.765, 6.278, 21.898], [0.058, 6.183, 20.089], [8.707, 2.79, 18.775], [1.88, 6.861, 16.376], [0.014, 2.771, 19.694], [2.319, 4.72, 13.955], [7.189, 4.464, 14.134], [1.936, 9.825, 14.255], [9.596, 0.069, 10.706], [2.703, 1.008, 13.186], [8.641, 8.099, 14.754], [1.895, 5.567, 17.896], [8.754, 4.88, 15.101], [0.587, 0.992, 14.532], [3.814, 7.115, 12.565], [4.354, 10.356, 12.129], [9.957, 9.643, 16.457], [7.028, 8.163, 13.545], [5.367, 9.765, 17.767], [8.846, 5.01, 18.308], [7.486, 2.765, 16.995], [9.1, 1.324, 15.824], [10.06, 2.97, 17.012]]}, "notes_on_the_results": {"known_limit": "Where our DFT code holds a lanthanide's 4f shell in the core, it uses pslibrary's PAW files with an added f projector. That projector was set by agreement with VASP, so a repeat in VASP isn't wholly independent. "}, "run_times": ["melt and quench of 2 cells with the learned potential PET-MAD, 64 runs (164 atoms): 2,531 to 5,647 s each on 4 vCPUs (AMD EPYC, Intel Xeon).", "r²SCAN relaxation in our DFT code, 128 runs (164 atoms): 131 to 772 s each on 16 vCPUs (AMD EPYC, Intel Xeon).", "HSE06 single point in our DFT code, 4 runs (164 atoms): 539 to 1,003 s each on 16 vCPUs (AMD EPYC, Intel Xeon)."]}